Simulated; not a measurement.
{"material": "KTaO₃/BaGeO₃ on BaGeO₃(001)", "family": "junctions of perovskite oxides", "design": {"substrate": "BaGeO3", "face": "001", "first": "KTaO3", "second": "BaGeO3"}, "method": "PAW at 520 eV. Each layer is relaxed in r²SCAN as a strained bulk crystal. Its band edges are those of a dielectric-dependent hybrid, which is PBE0 with its share of exact exchange set once to the inverse of the layer's electronic permittivity in r²SCAN. r²SCAN adds the shifts from a finer k-mesh and from spin–orbit coupling. The potentials at the atoms of an r²SCAN superlattice line up the two layers, whose middles are held while the interfaces relax, and the barriers are the mean of its two interfaces'.", "check_against_measurements": {"summary": "The barrier for holes was compared with five measured junctions (Schafranek et al., 2011; Treske et al., 2015; Baniecki et al., 2017; Kim et al., 2019; Hoffmann et al., 2026), which are too few for a verdict. Two of the five are photoemission values that their authors think 0.3 and 0.4 eV too small, and two more junctions were left out since laboratories disagree. Its mean error was 0.58 eV in a value, more than the measured values' mean size of 0.34 eV, and 0.43 eV in a change between two junctions, which beats predicting no change (0.73 eV) only through one of the five. Two barriers calculated as 1.1 eV were measured as 0.16 and 0.30 eV, and one calculated as −0.54 eV as 0.15 eV. HSE06, which hadn't been chosen beforehand, did better on the same five, with 0.37 eV in a value and 0.16 eV in a change. The barrier for electrons did worse than predicting no change, with a mean error of 1.2 eV on six junctions, whose values were derived from valence offsets and gaps, or from tunnelling fits that their authors call underestimates (Kim et al., 2017 and 2019; Cho et al., 2021). Alloys and the gaps are unchecked.", "properties": {"barrier for holes": {"bar": "missed, with too few cases, an error in a change of 0.43 eV, against a bar of 0.35 and 0.73 for predicting no change, and an error in a value of 0.58 eV, against a bar of 0.17", "least_change_taken_as_resolved": "0.75 eV"}}, "failed": {"barrier for electrons": "an error in a change of 0.83 eV, against a bar of 0.13 and 0.27 for predicting no change"}}, "no_result": "A layer has next to no gap in r²SCAN, so it has no permittivity to set the hybrid by.", "run_times": ["r²SCAN relaxation of a strained layer in the DFT code, 4 runs (20 atoms): 23 to 56 s each on 16 vCPUs (AMD EPYC, Intel Xeon).", "r²SCAN bands and permittivity of a strained layer in the DFT code (20 atoms): 62 s on 16 vCPUs (AMD EPYC).", "r²SCAN bands and permittivity of a strained layer in the DFT code, with no result: 7 s on 16 vCPUs (AMD EPYC).", "r²SCAN relaxation of the superlattice (120 atoms): 306 s on 16 vCPUs (Intel Xeon)."]}